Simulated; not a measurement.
{"formula": "ZnAlPSe", "space_group": "R3m", "property": "point defect", "of": {"defect": "P on Se's site"}, "method": {"name": "HSE06 supercell at one k-point, with the atoms held where r²SCAN left them after a search in PBEsol, and corrected for its size", "program": "VASP 6.6.1, with our DFT code for the band gap and the permittivities, and pydefect 0.10.1 for the correction"}, "notes": ["Charges from +1 to −1 were calculated, in a supercell of 48 atoms whose images lie 10.4 Å apart. There, at one mean-value k-point, away from Γ, VASP relaxed nine defect structures with PBEsol, and then, with r²SCAN, the best at each charge that the defect held. A relaxation stops, often at its first step in the second functional, once it is predicted to gain under 4 meV more in the first or 8 meV in the second, and that gain is counted. One that runs out of steps may have up to 50 meV left. The size correction (after Kumagai and Oba) uses a static permittivity of 9.4 to 9.6 by axis.", "Only the nearest neighbours are listed, so longer bonds may be left out.", "The remaining notes are on the crystal's structure and ground state.", "The gap in r²SCAN is typically 20 to 30% too narrow, by our tests."], "caution": "Some of these results are doubtful; see the notes after them.", "values": {"host_band_gap_eV": 2.91, "stable_charges": [0, -1], "transition_levels": [{"charges": "0/-1", "above_valence_band_eV": null, "below_conduction_band_eV": null}]}, "structure": {"cell": {"a": 3.924, "c": 19.337}, "sites": [["Zn", "3a", 0, 0, 0], ["Al", "3a", 0, 0, 0.4908], ["P", "3a", 0, 0, 0.1207], ["Se", "3a", 0, 0, 0.617]], "relaxed_in": "r²SCAN", "starting_structure": "a calculated one, made by putting other elements into a structure from the Materials Project or the Crystallography Open Database and relaxing it with the learned potential PET-OMat"}, "ground_state": {"method": "r²SCAN", "program": "our DFT code", "energy_above_hull_meV_per_atom": 9, "magnetic_order": "none"}, "notes_on_the_results": {"notes": ["VASP then ran HSE06 on three of the defect's structures and on the perfect cell, with the atoms held. Those are the states that were stable in r²SCAN or might become so, and the hybrid hasn't tested any other charge. The valence-band top is the perfect cell's highest level, moved by r²SCAN's step from its k-point to the true top, and the gap of 2.9 eV is HSE06's by our DFT code.", "A carrier is widely spread in the hybrid. In so small a cell its exchange with itself and the size correction then make its level too deep, so that isn't settled. In our tests such acceptors came out 0.15 to 0.35 eV deeper than measured.", "As the Fermi level rises through the gap, the defect's charge goes from 0 to −1. (0/−1) isn't settled, and came out 0.42 eV above the valence-band top and 2.49 eV below the conduction-band bottom. No positive state was found to be stable in the gap (though the crossing (+1/0) lies only 0.08 eV inside the valence band).", "Counting from the valence-band top, the study from r²SCAN's energies, in the same gap, has (0/−1) at 0.28 eV.", "At a charge of −1, it has 3 Zn at 2.30 Å and 1 Al at 2.32 Å, where Se had 1 Al at 2.44 Å and 3 Zn at 2.46 Å. At a charge of 0, with one unpaired electron, it has 3 Zn at 2.29 to 2.33 Å and 1 Al at 2.35 Å, where Se had 1 Al at 2.44 Å and 3 Zn at 2.46 Å.", "At a charge of 0 a carrier has a wide orbital, which in so small a cell gains up to 0.13 eV too much by exchange with itself, so it may be bound that much less.", "HSE06 often makes so wide a gap too narrow, by a few tenths of an eV or, in the widest, by over 2 eV, so levels may lie further from one edge or both than is given, and one just inside the true gap may be missed."], "on_the_method": {"known_error": "This sort of defect wasn't checked systematically, but donors' levels deeper than 0.1 eV were 0.3 eV from measured ones on average, and anion vacancies' 0.5 eV."}}, "run_times": {"this_property": ["Our DFT code, r²SCAN single point (4 atoms, 108 k-points): 4 s on 4 vCPUs (Intel Xeon 6975P-C).", "Our DFT code, HSE06 single point (4 atoms, 108 k-points): 13 s on 16 vCPUs (AMD EPYC).", "Our DFT code, r²SCAN single point with band energies (4 atoms, 256 k-points, bands at 4 k-points): 7 s on 4 vCPUs (AMD EPYC).", "Our DFT code, r²SCAN DFPT Γ-point phonons, permittivity and Born charges with their ground state (4 atoms, 196 k-points, further k-points of its own for the field's response): 34 s on 4 vCPUs (AMD EPYC).", "pydefect, finite-size charge corrections, 10 runs: 2 to 3 s each on 4 vCPUs (AMD EPYC), summing to 21 s.", "Its runs, timed or not, include those on the perfect crystal, and the semilocal search for the defect's structures."]}}